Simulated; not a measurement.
{"formula": "Cs4CuSb2Br12", "space_group": "C2/m", "property": "magnetic ground state among collinear orders", "method": {"name": "r²SCAN+U+rVV10 (U = 3 eV on Cu)", "program": "dft", "known_error": "It can choose the wrong order, or give one to a crystal that really has none, and on three antiferromagnets of divalent Cu in our tests, r²SCAN with a U made the strongest coupling 1.3 to 1.9 times the measured one. Its competing phases and elements may have used any of our builds. Put on one zero, their energies agreed within 0.13 meV per atom in nine of ten, but about one magnetic run in fifty ended in another state."}, "notes": ["The values leave out spin–orbit coupling."], "caution": "Some of these results are doubtful; see the notes after them.", "values": {"magnetic_order": "none", "kind_of_order_is_decided_in_this_method": true, "net_moment_μB_per_formula_unit": 0.0}, "structure": {"cell": {"a": 13.467, "b": 7.597, "c": 13.454, "beta": 111.24}, "sites": [["Cs", "4i", 0.1231, 0, 0.3728], ["Cs", "4i", 0.3737, 0, 0.1232], ["Cu", "2a", 0, 0, 0], ["Sb", "4i", 0.2502, 0, 0.7449], ["Br", "4i", 0.1262, 0, 0.8735], ["Br", "4i", 0.3741, 0, 0.6249], ["Br", "8j", 0.116, 0.2347, 0.1169], ["Br", "8j", 0.1274, 0.2494, 0.625]], "relaxed_in": "r²SCAN+U+rVV10 (U = 3 eV on Cu)", "starting_structure": "a guess, made by putting other elements into another crystal's structure, and relaxing or resizing it with learned potentials"}, "ground_state": {"method": "r²SCAN+U+rVV10", "program": "dft", "energy_above_hull_meV_per_atom": 0}, "notes_on_the_results": {"notes": ["No lower state came from starting with parallel spins.", "The ground state's Fermi level lies about 0.3 eV below a gap of about 1.7 eV, with 1 hole between them for every 19 atoms.", "The crystal comes out as a metal with its U, which suits insulators: a U favours moments, and an order of charges or orbitals that would open a gap can be missed."]}}